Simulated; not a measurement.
{"material": "amorphous Nb₆₀Hf₃₃Te₇ oxide", "family": "optical oxide films and glasses", "design": {"base": "Nb", "second": "Hf", "second_percent": 33, "third": "Te", "third_percent": 7, "fourth": null, "fourth_percent": 0}, "nominal_atomic_percent": {"Hf": 10.0, "Nb": 18.18, "O": 69.7, "Te": 2.12}, "method": "One cell of this glass, which learned potentials quenched from the melt and DFT then relaxed. One cell's values scatter about the glass's. Springs kept the hot anions from pairing. So fast a quench leaves more disorder than a real glass has, and the composition may really crystallise or unmix. VASP then calculated the cells in r²SCAN+rVV10 at one k-point, without spin. A cell counts as relaxed if no force is over 0.15 eV/Å. A learned potential proposes how the ions follow a strain or a field, and directions in which it slides are pinned. That can leave one cell's modulus a fifth too high. The moduli are Voigt's averages, an upper bound. Neighbours are counted within 1.32 times the cation's usual distance to its three nearest anions, and their means are over the cations. The mean bond length averages each kind of bond's median. The formation energy is from the elements' crystals and molecules, whose runs had their own cutoff and k-meshes, with no correction. The electrons' responses are plain r²SCAN's. The spectrum is of independent electrons on a finer mesh, with the empty bands raised by HSE06's shift. Tauc's line is fitted where α is 30,000 to 200,000 per cm, and no gap is given where it ends well below the cells' lowest transitions. The index is at 633 nm, from ε∞ in a finite field, with that spectrum's dispersion.", "check_against_measurements": {"summary": "Against measurements on dense films and bulk glasses of oxides and oxynitrides, this method's mean error, and its root-mean-square error in a change, were: density 1% low and 5% (45 cases); Young's modulus 18% low and 21% (29 cases); index 1% high and 3% (34 cases); dielectric constant κ 3% low and 37% (76 cases); Tauc gap 13% low and 23% (31 cases, and 1 with no value). Over amorphous materials of all sorts, they were 1% high and 2% for 50 bond lengths, and 1% high and 13% for 53 coordination numbers. No formation energy or thermal conductivity was compared.", "properties": {"density": {"bar": "met", "least_change_taken_as_resolved": "12%"}, "Young's modulus": {"bar": "missed, with an error in a change of 21% (23% among films), against a bar of 11% and 64% for predicting no change", "least_change_taken_as_resolved": "26%"}, "refractive index": {"bar": "missed, with an error in a change of 4.1% among films, against a bar of 3.5% and 19% for predicting no change", "least_change_taken_as_resolved": "7%"}, "dielectric constant κ": {"bar": "missed, with an error in a change of 37% (45% among films), against a bar of 15% and 90% for predicting no change", "least_change_taken_as_resolved": "57%"}, "Tauc gap": {"bar": "missed, with an error in a change of 23%, against a bar of 9% and 39% for predicting no change", "least_change_taken_as_resolved": "26%"}, "mean bond length": {"bar": "missed, with an error in a change of 2.7% among films, against a bar of 2% and 22% for predicting no change", "least_change_taken_as_resolved": "4%"}, "mean coordination number": {"bar": "missed, with an error in a change of 13% (15% among films), against a bar of 10% and 69% for predicting no change", "least_change_taken_as_resolved": "17%"}}}, "atoms_in_the_cell": {"Hf": 10, "Nb": 18, "O": 69, "Te": 2}, "density_g_per_cm3": 5.797, "youngs_modulus_gpa": 68.035, "mean_coordination": 5.667, "mean_bond_length_angstrom": 2.003, "formation_energy_ev_per_atom": -3.004, "static_dielectric_constant": 18.638, "refractive_index": 2.117, "tauc_gap_ev": 4.423, "bulk_modulus_gpa": 63.003, "shear_modulus_gpa": 25.77, "electronic_dielectric_constant": 4.284, "hse06_gap_between_levels_at_gamma_ev": 4.301, "failures": [], "structure_from_the_learned_potential": {"cubic_cell_side_angstrom": 11.135, "positions_angstrom": {"Hf": [[7.922, 1.846, 3.282], [8.018, 3.92, 9.533], [0.676, 6.265, 7.789], [10.912, 9.845, 10.746], [4.62, 2.162, 9.128], [4.828, 8.377, 6.387], [8.199, 9.381, 6.118], [3.522, 5.582, 0.995], [1.687, 1.785, 4.098], [0.961, 7.729, 1.944]], "Nb": [[5.613, 9.628, 9.559], [10.417, 6.014, 10.816], [8.33, 7.728, 8.948], [1.815, 3.616, 10.047], [6.112, 3.347, 1.108], [0.885, 9.222, 5.679], [0.479, 1.024, 8.013], [2.931, 8.186, 9.933], [9.592, 5.182, 3.205], [5.637, 5.878, 8.991], [7.863, 0.805, 11.064], [6.803, 10.05, 3.34], [2.059, 5.436, 4.471], [7.026, 6.896, 1.056], [10.344, 10.27, 3.465], [9.95, 3.538, 6.022], [7.693, 1.737, 7.139], [3.371, 0.104, 6.525]], "O": [[2.848, 9.316, 6.047], [3.323, 1.102, 4.993], [9.151, 5.013, 5.057], [7.971, 2.324, 1.085], [9.236, 9.064, 9.761], [4.916, 0.144, 9.253], [2.474, 7.307, 0.527], [8.718, 6.832, 11.036], [2.43, 9.103, 2.522], [10.77, 6.04, 1.695], [8.85, 7.849, 7.099], [9.304, 3.472, 2.869], [9.502, 0.141, 0.125], [1.284, 11.116, 6.559], [6.484, 8.76, 5.229], [0.31, 5.358, 4.022], [0.553, 8.238, 4.093], [5.006, 10.438, 6.617], [4.453, 9.052, 10.937], [9.629, 4.306, 10.619], [9.653, 0.732, 3.062], [0.155, 7.831, 11.127], [6.832, 8.512, 1.883], [5.398, 6.21, 1.627], [5.851, 3.966, 9.045], [1.766, 9.567, 9.984], [8.257, 2.368, 5.362], [8.137, 6.126, 2.471], [4.029, 7.529, 4.638], [6.489, 7.457, 10.159], [5.787, 1.985, 10.92], [2.557, 3.691, 4.421], [4.341, 3.769, 1.221], [2.251, 1.799, 2.221], [5.895, 1.934, 7.417], [3.257, 3.768, 8.948], [2.221, 7.016, 8.712], [6.974, 4.746, 0.146], [5.168, 6.506, 7.343], [0.914, 0.263, 0.494], [10.181, 1.716, 7.129], [4.222, 6.08, 10.247], [4.866, 9.97, 3.361], [7.04, 0.342, 4.493], [0.906, 10.986, 3.991], [3.004, 1.905, 10.641], [0.59, 2.352, 9.384], [1.94, 4.352, 0.606], [4.198, 8.664, 8.447], [0.037, 2.661, 4.902], [2.008, 6.082, 6.177], [0.406, 8.137, 7.012], [8.575, 9.339, 3.882], [2.548, 6.3, 2.763], [10.893, 10.83, 8.914], [2.932, 1.303, 7.936], [8.051, 11.081, 7.157], [11.114, 4.482, 7.058], [6.99, 10.319, 10.669], [10.203, 9.989, 5.535], [7.974, 1.811, 9.349], [8.528, 3.542, 7.583], [10.122, 6.675, 8.947], [0.775, 5.177, 9.612], [6.363, 3.047, 2.944], [7.203, 0.175, 1.994], [6.821, 8.877, 8.076], [7.612, 5.772, 8.734], [10.783, 9.367, 1.83]], "Te": [[4.093, 8.282, 2.867], [2.693, 0.575, 0.848]]}}, "structure_relaxed_by_dft": {"cubic_cell_side_angstrom": 11.132, "positions_angstrom": {"Hf": [[7.927, 1.855, 3.297], [8.016, 3.929, 9.52], [0.671, 6.273, 7.77], [10.921, 9.848, 10.745], [4.619, 2.18, 9.13], [4.821, 8.369, 6.373], [8.209, 9.382, 6.093], [3.514, 5.565, 1.008], [1.697, 1.781, 4.106], [0.957, 7.727, 1.941]], "Nb": [[5.6, 9.635, 9.551], [10.434, 6.012, 10.798], [8.329, 7.737, 8.95], [1.802, 3.605, 10.048], [6.111, 3.366, 1.12], [0.888, 9.219, 5.667], [0.49, 1.033, 8.009], [2.93, 8.172, 9.944], [9.606, 5.186, 3.213], [5.623, 5.894, 8.993], [7.855, 0.817, 11.066], [6.806, 10.044, 3.324], [2.078, 5.431, 4.477], [7.034, 6.874, 1.046], [10.341, 10.27, 3.452], [9.947, 3.535, 6.02], [7.695, 1.733, 7.152], [3.366, 0.099, 6.547]], "O": [[2.851, 9.311, 6.052], [3.328, 1.091, 5.009], [9.154, 5.028, 5.057], [7.963, 2.34, 1.09], [9.246, 9.065, 9.767], [4.879, 0.155, 9.249], [2.474, 7.301, 0.542], [8.724, 6.841, 11.032], [2.439, 9.091, 2.542], [10.782, 6.041, 1.694], [8.85, 7.855, 7.092], [9.314, 3.47, 2.89], [9.495, 0.148, 0.117], [1.286, 11.105, 6.55], [6.485, 8.748, 5.225], [0.329, 5.333, 4.028], [0.535, 8.23, 4.078], [5.003, 10.418, 6.625], [4.451, 9.048, 10.94], [9.624, 4.312, 10.614], [9.642, 0.728, 3.031], [0.155, 7.828, 11.117], [6.832, 8.501, 1.871], [5.409, 6.158, 1.623], [5.847, 3.983, 9.04], [1.772, 9.564, 10.004], [8.258, 2.367, 5.36], [8.142, 6.107, 2.448], [4.025, 7.535, 4.624], [6.476, 7.46, 10.159], [5.795, 2.009, 10.907], [2.552, 3.677, 4.439], [4.325, 3.739, 1.209], [2.247, 1.789, 2.223], [5.89, 1.92, 7.435], [3.247, 3.766, 8.945], [2.207, 7.014, 8.717], [6.974, 4.759, 0.127], [5.168, 6.516, 7.337], [0.926, 0.278, 0.488], [10.166, 1.723, 7.141], [4.207, 6.078, 10.251], [4.864, 9.965, 3.374], [7.08, 0.315, 4.5], [0.906, 10.975, 3.992], [3.002, 1.908, 10.649], [0.567, 2.35, 9.4], [1.914, 4.359, 0.609], [4.19, 8.663, 8.448], [0.043, 2.635, 4.91], [2.016, 6.107, 6.174], [0.396, 8.151, 7.012], [8.584, 9.316, 3.864], [2.558, 6.286, 2.761], [10.913, 10.825, 8.907], [2.885, 1.304, 7.95], [8.058, 11.075, 7.15], [11.126, 4.483, 7.044], [6.974, 10.329, 10.656], [10.201, 9.995, 5.523], [7.973, 1.819, 9.339], [8.527, 3.554, 7.571], [10.12, 6.679, 8.945], [0.775, 5.176, 9.592], [6.357, 3.047, 2.955], [7.181, 0.185, 1.982], [6.822, 8.876, 8.093], [7.609, 5.781, 8.74], [10.795, 9.372, 1.813]], "Te": [[4.103, 8.287, 2.861], [2.698, 0.58, 0.853]]}}, "run_times": ["melt and quench on the learned potential PET-MAD-S 1.6 (with VASP's single points, to correct its pressure), 6 runs (99 atoms): 5,097 to 6,618 s each on 4 vCPUs (AMD EPYC).", "r²SCAN+rVV10 relaxation in VASP, 6 runs (99 atoms): 490 to 840 s each on 16 vCPUs (AMD EPYC, Intel Xeon).", "r²SCAN response to a field in VASP, 4 runs (99 atoms): 1,260 to 3,443 s each on 16 vCPUs (AMD EPYC, Intel Xeon).", "r²SCAN+rVV10 force constants in VASP, 4 runs (99 atoms): 436 to 798 s each on 16 vCPUs (AMD EPYC, Intel Xeon).", "r²SCAN+rVV10 elastic constants in VASP, 6 runs (99 atoms): 1,507 to 2,490 s each on 16 vCPUs (AMD EPYC, Intel Xeon).", "HSE06 levels in VASP, 4 runs (99 atoms): 263 to 545 s each on 16 vCPUs (AMD EPYC, Intel Xeon).", "r²SCAN optical spectrum in VASP, 4 runs (99 atoms): 596 to 700 s each on 16 vCPUs (AMD EPYC, Intel Xeon).", "r²SCAN response to a field in VASP (again, by damped steps, as the Born charges had missed their sum rule) (99 atoms): 6,582 s on 16 vCPUs (AMD EPYC)."]}